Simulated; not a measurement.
{"formula": "IrP2", "space_group": "P2_1/c", "property": "Raman spectrum", "method": {"name": "harmonic modes at Γ, from force constants, Born charges and Raman tensors by perturbation theory in r²SCAN, with Placzek's formula for a powder's areas at 532 nm and 300 K, off resonance", "program": "The DFT code, with our own scripts for the modes, their symmetries and their areas", "known_error": "In our tests on 40 insulators, half of 110 measured Raman lines were met within 1.4%, and nine in ten within 7%; the line of largest area was the one that is measured strongest in 8 of 10 crystals (whose spectra we took from memory), and no efficiency was set against a measured one."}, "notes": ["Strongest means of largest area. Widths aren't calculated, and a narrow line may stand taller.", "Only a few kinds of bond are examined in naming a mode's motion, so it may also stretch others.", "The values leave out spin–orbit coupling."], "caution": "Some of these results are doubtful; see the notes after them.", "values": {"lines_allowed_by_symmetry": 18, "strongest_line_cm-1": 469, "strongest_line_percent_of_area": 26, "strongest_line_efficiency_1e-9_per_cm_per_sr": 2100, "total_efficiency_1e-9_per_cm_per_sr": 8200, "lines": [{"frequency_cm-1": 134, "symmetry": "Bg", "area_percent_of_strongest": 18, "kinetic_energy_and_motion": "Ir 86%"}, {"frequency_cm-1": 140, "symmetry": "Ag", "area_percent_of_strongest": 2, "kinetic_energy_and_motion": "Ir 85%"}, {"frequency_cm-1": 151, "symmetry": "Bg", "area_percent_of_strongest": 1, "kinetic_energy_and_motion": "Ir 89%"}, {"frequency_cm-1": 154, "symmetry": "Ag", "area_percent_of_strongest": 3, "kinetic_energy_and_motion": "Ir 91%"}, {"frequency_cm-1": 205, "symmetry": "Ag", "area_percent_of_strongest": 89, "kinetic_energy_and_motion": "Ir 96%"}, {"frequency_cm-1": 209, "symmetry": "Bg", "area_percent_of_strongest": 7, "kinetic_energy_and_motion": "Ir 98%"}, {"frequency_cm-1": 287, "symmetry": "Bg", "area_percent_of_strongest": 9, "kinetic_energy_and_motion": "P 86%"}, {"frequency_cm-1": 288, "symmetry": "Ag", "area_percent_of_strongest": 16, "kinetic_energy_and_motion": "P 85%"}, {"frequency_cm-1": 322, "symmetry": "Ag", "area_percent_of_strongest": 14, "kinetic_energy_and_motion": "P 99%"}, {"frequency_cm-1": 333, "symmetry": "Bg", "area_percent_of_strongest": 23, "kinetic_energy_and_motion": "P 97%"}, {"frequency_cm-1": 359, "symmetry": "Bg", "area_percent_of_strongest": 7, "kinetic_energy_and_motion": "P 94%; stretches Ir–P"}, {"frequency_cm-1": 359, "symmetry": "Ag", "area_percent_of_strongest": 31, "kinetic_energy_and_motion": "P 91%; stretches Ir–P"}, {"frequency_cm-1": 377, "symmetry": "Ag", "area_percent_of_strongest": 40, "kinetic_energy_and_motion": "P 99%; stretches Ir–P"}, {"frequency_cm-1": 385, "symmetry": "Bg", "area_percent_of_strongest": 8, "kinetic_energy_and_motion": "P 98%; stretches Ir–P"}, {"frequency_cm-1": 441, "symmetry": "Ag", "area_percent_of_strongest": 14, "kinetic_energy_and_motion": "P 99%; stretches Ir–P"}, {"frequency_cm-1": 469, "symmetry": "Ag", "area_percent_of_strongest": 100, "kinetic_energy_and_motion": "P 100%; stretches P–P and Ir–P"}, {"frequency_cm-1": 501, "symmetry": "Bg", "area_percent_of_strongest": 2, "kinetic_energy_and_motion": "P 100%; stretches P–P"}, {"frequency_cm-1": 526, "symmetry": "Bg", "area_percent_of_strongest": "<1", "kinetic_energy_and_motion": "P 100%; stretches Ir–P"}], "optical_modes_by_where_symmetry_allows_them": {"Raman": "9Ag + 9Bg", "infrared": "8Au + 7Bu"}, "mean_electronic_permittivity": 15.03}, "structure": {"cell": {"a": 5.771, "b": 5.806, "c": 5.87, "beta": 111.32}, "sites": [["Ir", "4e", 0.2278, 0.0011, 0.2085], ["P", "4e", 0.1654, 0.1235, 0.8119], ["P", "4e", 0.3422, 0.6183, 0.1298]], "relaxed_in": "r²SCAN", "starting_structure": "a calculated one from the Materials Project"}, "ground_state": {"method": "r²SCAN", "program": "dft", "energy_above_hull_meV_per_atom": 0, "magnetic_order": "none"}, "notes_on_the_results": {"notes": ["The line at 205 cm⁻¹ is 89% as strong as the strongest, so a small error could make them change places.", "In the vibration at 469 cm⁻¹, with the largest move of an atom taken as 0.1 Å, the first-order changes of length include +0.15 Å for P–P (2.22 Å long) and −0.07 to +0.02 Å for Ir–P (2.33 to 2.42 Å long, and changing most at 2.34).", "For the three strongest lines, the sites with at least 15% of the kinetic energy are: P1 (69%) and P2 (31%) in the Ag line at 469 cm⁻¹; Ir (96%) in the Ag line at 205 cm⁻¹; P2 (89%) in the Ag line at 377 cm⁻¹. An element's sites are numbered in the structure's order.", "With a least direct gap of only 1.65 eV in r²SCAN, the Raman strengths are rough, and in our test a gap of 1.2 eV gave ZnO the wrong strongest line. They grow fast as a gap narrows, so any error in the gap shows in them, and a laser of 2.33 eV that is near the real gap, or above it, gives other strengths, by resonance.", "A separate calculation of its harmonic spectrum, by frozen waves, found no imaginary mode at its own wavevectors.", "The remaining notes are on the crystal's structure and ground state.", "At its size, the gap in r²SCAN is typically 20 to 40% too narrow, by our tests, and can be under half the real one."]}, "run_times": {"this_property": ["r²SCAN DFPT Γ-point phonons, permittivity and Born charges with their ground state (12 atoms, 80 k-points, further k-points of its own for the field's response): 34 s on 16 vCPUs (AMD EPYC).", "r²SCAN DFPT Raman tensors and χ⁽²⁾ with their ground state (12 atoms, 4×4×4 k-mesh, 7×7×7 k-mesh for the density and further k-points of its own for the field's response): 2.7 min on 16 vCPUs (AMD EPYC).", "Together these used 53 vCPU-minutes."]}}